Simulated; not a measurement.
{"formula": "MgNi3Si2", "space_group": "P6/mmm", "property": "orbital make-up of the electronic states", "method": {"name": "r²SCAN, with Löwdin's projections of the states", "program": "our DFT code", "known_error": "In our tests on 61 crystals, our DFT code and VASP agreed within 0.05 eV on a centre and 1 point on a share nine times in ten, but another choice of orbitals often changes a share by 10 to 60% of itself, and typically moves a centre by 0.1 eV, or by 0.3 for an early metal's d and 0.7 for a metal's p."}, "notes": ["Our DFT code projects the states on free atoms' orbitals, made orthogonal by Löwdin's method, and our own script averages over energy, so counts and shares are approximate.", "A shell's centre is the mean energy of the middle 80% of its filled states, over all its element's atoms, and its marks are the means around their 10% and 90% points. Its count includes its share of the bonds, so a formally empty shell has one too.", "Energies are from the Fermi level, and states are counted down to −12 eV, or −17 for Si 3p. A shell may have gaps between its marks, so its centre is a mean and needn't be a level. Weight in a distant band can pull a mark far out, and the centre too.", "Densities of states are of both spins, and are converged to about 5%, except beside narrow peaks and in dips. Those at the Fermi level are averaged over about 0.1 eV, so beside a steep edge they take in its tail.", "The rest of the states lies in shells that aren't named, such as most elements' outer s, or in no orbital, as between the atoms. Most metals' empty p shells aren't projected on, so their neighbours' counts and shares take in part of that weight."], "caution": "The crystal's structure or ground state is in some doubt; see the notes after the results.", "values": {"filled_shells": {"Ni 3d": {"electrons_per_atom": 8.9, "centre_eV": -2.45, "lower_mark_eV": -4.5, "upper_mark_eV": -1.1}, "Si 3p": {"electrons_per_atom": 3.2, "centre_eV": -4.65, "lower_mark_eV": -8.0, "upper_mark_eV": -1.2}}, "states_at_the_fermi_level_per_eV_per_atom": 0.55, "mean_states_per_eV_per_atom_in_ranges_from_the_fermi_level": {"−1.5 to 0 eV": 0.76, "−0.3 to 0 eV": 0.56, "0 to 0.3 eV": 0.4, "0 to 1.5 eV": 0.28}, "shares_at_the_fermi_level_percent": {"Ni 3d": 61, "Si 3p": 22, "the rest": 17}, "states_at_the_fermi_level_per_eV_per_atom_of_its_element": {"Ni 3d": 0.67, "Si 3p": 0.36}}, "structure": {"cell": {"a": 4.96, "c": 3.598}, "sites": [["Mg", "1a", 0, 0, 0], ["Ni", "3g", 0.5, 0, 0.5], ["Si", "2c", "1/3", "2/3", 0]], "relaxed_in": "r²SCAN", "starting_structure": "a calculated one from the Alexandria database"}, "ground_state": {"method": "r²SCAN", "program": "our DFT code", "energy_above_hull_meV_per_atom": 34, "magnetic_order": "ferromagnetic", "kind_of_order_is_decided_in_this_method": false}, "notes_on_the_results": {"notes": ["Within 1.5 eV of the Fermi level the density of states, per eV and atom and averaged over about 0.1 eV, is highest (1.71) at −1.30 eV. Within 1.5 eV of the Fermi level it is lowest (0.21) at +0.55 eV.", "The remaining notes are on the crystal's structure and ground state.", "Another structure of this formula, one from Alexandria in space group P6_3/mmc, lies 10 meV per atom below the crystal.", "The magnetic order is undecided, since the lowest states are too close to rank with confidence. DFT often gives a metal weak moments that the real one lacks, so this one's may not be real."]}, "run_times": {"this_property": ["Our DFT code, r²SCAN single point with density of states (6 atoms, 640 k-points, 4,050-point k-mesh for the density of states, spin-polarised): 18 s on 16 vCPUs (AMD EPYC)."]}}